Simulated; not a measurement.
{"what": "Modifying a surface, as before an etch: added HF, on AlN(0001), with NH₂ on three in four of the top Al atoms and NH₃ on the rest", "coverage": "8 HF molecules in the cell, which is 8.0 per nm², or 2/3 for each (1×1) cell of the unreconstructed face", "series": "The coverage changes, through 1, 2, 4, 6 and 8 in the cell.", "method": "Plane-wave PAW DFT in our DFT code, with a smooth cutoff centred on 570 eV, a Γ-centred 2×2 mesh, a dipole correction, and Gaussian smearing of 0.02 eV, extrapolated to zero. Slabs and gases were relaxed in r²SCAN+rVV10. RPBE, rev-vdW-DF2 and HSE06 are single points on the r²SCAN+rVV10 structures and lattice, and of those only rev-vdW-DF2 has dispersion. The cell keeps the untreated lattice, so a modified layer can be strained. Energies have no zero-point, thermal or spin–orbit terms, and none is a barrier. Each slab's energy had a search for lower electronic states, spin-polarised ones included (a lighter one in HSE06). Each gas is the lowest of a few shapes, in each functional's own lowest spin, which needn't be the measured ground state.", "starting_surface": "Al₄₈H₃₆N₆₀, over 100.1 Å². The slab was cut from the bulk crystal, with 4 bilayers, and H on three in four of the back's N atoms, which fills its bands. The lowest 2 bilayers and those H are held. The best arrangements from annealing with the learned potential PET-MAD-S were at most 0.01 eV lower in DFT. The slab is undoped, so the field of the crystal's spontaneous polarisation isn't screened by carriers. Its lowest empty level lies at its back, which narrows its gap and can take an adsorbate's electron.", "search": "Basin hopping with short anneals, on the learned potentials PET-MAD-XS and PET-MAD-S (1.6), which have no spin, tried 11,128 structures, with the added atoms on the surface, in its bonds and beneath it. The lowest structures on like materials, at a neighbouring coverage (after a further search) and with other added elements were also tried here, first on a learned potential. The structure shown was missed by this coverage's own search, and found by a further search from a neighbouring coverage's lowest. The surface's own atoms could move, but none was added or lost. A structure didn't count if a molecule had come off (but for a hydride that hydrogen bonds hold), if two like added atoms had bonded, if one lay among the held atoms, or if it stood over 6 Å above the starting top. DFT calculated 27 of them and relaxed 19, with PET-MAD-S choosing the optimiser's steps. The lowest in this cell needn't be the real surface's form, nor one that it can reach.", "known_errors": "This surface's values haven't been checked against measurements. On elemental metals, r²SCAN+rVV10 overbound 14 measured adatoms by a mean 12% of their bonds (0.41 eV), and RPBE erred by 5%. Against nine measured enthalpies of reactions among main-group gases, the bare electronic energies were off by a mean 2% (0.16 eV) in r²SCAN+rVV10, 8% in RPBE, 5% in rev-vdW-DF2 and 2% in HSE06. Against four of tungsten's fluorides, which also lack spin–orbit coupling, r²SCAN+rVV10 overbound by a mean 7% (0.9 eV). Removal energies haven't been checked against measurements, and aren't etch rates. They can jump by several eV between coverages, with how well the hole heals. Of about 1,600 whose remaining atoms another calculation also reached, a fifth were over 10% lower with the rest in its lowest known form. RPBE's removal energies can be far below the others'. In one test each on Si, TiN and HfO₂, relaxing the slabs in RPBE at its own volume raised them by 1, 5 and 19% (up to 0.65 eV), which closed under a fifth of that difference. A second search, twice as hard and from another seed, ended over 0.05 eV a cell above or below the first in 3 of 78 plain overlayers, and in 33 of 76 rebuilt layers. Those 33 differed by a median 3% of the mean reaction energy (0.04 eV), and four by over 10%. On the same structures and one k-point, VASP differed from our DFT code by a mean 0.7% in both 173 reaction energies (0.01 eV) and 100 removal energies (0.03 eV). Lower structures can still have been missed. A rebuilt layer's shift of levels depends on the structure that its search ended in, which all the methods share. In 76 such layers a second search moved it by a mean 22% (0.24 eV) in r²SCAN+rVV10, and by up to 2 eV, with a change of sign. It moved 78 plain overlayers' shifts by a mean 4%, and seven of those by 0.05 to 0.5 eV.", "lowest_structure_in_r²SCAN+rVV10": "Back bonds broken in the cell: 3. Added atoms that lie beneath a neighbour, other than H on N, O or a halogen: 0. Atoms other than H, N, O, S and halogens that lie over 1.2 Å from the starting places that they best match: 1 Al (up to 4.8 Å; 1 lifted by over 1.5 Å, and at most 3.1). Still whole: 0 of the 8 HF. New bonds to the starting surface's terminal groups aren't counted, though those can take part. Formed, and still on the surface: 6 NH₃.", "reaction_energies_eV (negative is downhill)": [{"reaction": "HF(g) → HF(surface, split or whole)", "mean_from_the_starting_surface": {"r²SCAN+rVV10": -1.93, "RPBE": -1.71, "rev-vdW-DF2": -1.81, "HSE06": -1.77}, "methods_on_its_sign": "they agree", "mean_from_6_to_8_in_the_cell": {"r²SCAN+rVV10": -1.89, "RPBE": -1.78, "rev-vdW-DF2": -1.81, "HSE06": -1.78}}], "taking_off_an_atom": {"about": "The energy to take one atom of the surface into the gas, alone or with ligands from within 5 Å. PET-MAD-S ranked up to 12 unlike atoms that have enough within that reach, mostly with only their own and the nearest others, and DFT relaxed what the easiest of those left behind. That had no further search, so each value is an upper bound on its reaction's energy in this cell. A lone atom was taken from a modified site. Bonds and moves are net changes, since a like atom can drop into the hole. Only these products were tried.", "from_this_surface": [{"leaves_as": "AlF₃(g)", "its_unpaired_electrons_in_r²SCAN+rVV10": 0, "energy_eV": {"r²SCAN+rVV10": 8.21, "RPBE": 6.53, "rev-vdW-DF2": 7.59, "HSE06": 7.45}, "methods_on_the_sign": "they agree", "bonds_cut": {"Al–N": 3, "Al–F": 2}, "its_ligands": "It had 1 of its 3 ligands, and took 2 from other atoms.", "atoms_tried": 9, "largest_move_of_the_rest_Å": 1.91, "with_the_rest_in_its_lowest_known_form": {"about": "Another calculation reached a lower structure of the remaining atoms, by taking AlF₃ off the surface with added HF (8 in the cell), in another structure of that surface. Getting there from this one may take several hops, which weren't calculated.", "energy_eV": {"r²SCAN+rVV10": 6.32, "RPBE": 4.72, "rev-vdW-DF2": 5.74, "HSE06": 5.62}}}, {"leaves_as": "NH₃(g)", "its_unpaired_electrons_in_r²SCAN+rVV10": 0, "energy_eV": {"r²SCAN+rVV10": 0.45, "RPBE": 0.09, "rev-vdW-DF2": 0.41, "HSE06": 0.24}, "methods_on_the_sign": "they agree", "its_ligands": "It had 3 of its 3 ligands already.", "atoms_tried": 10, "largest_move_of_the_rest_Å": 0.83}]}, "the_modified_layer": {"about": "All in r²SCAN+rVV10, as means over each group. For the surface's own atoms, two numbers are the values before and after the modification. Bonds are judged by distance. A back bond joins two of the starting surface's atoms, other than H and terminal groups, and counts as broken once it's 25% longer or another atom has gone into it. ICOHP (more negative for a stronger covalent bond, and not a bond energy) and the bond order ICOBI come from our DFT code's own, still provisional projection, and compare only between bonds of the same elements. Bader's charges are left out where their basins are in doubt. Löwdin's depend on the projection, and show only trends.", "added_atoms": [{"atoms": "8 F, bonded to 1 Al", "height_over_those_Å": 1.59, "Bader_charge_e": -0.9, "Löwdin_charge_e": -0.55, "F–Al": {"length_Å": 1.707, "range_Å": [1.69, 1.79], "ICOHP_eV": -7.11, "ICOBI": 0.54}}, {"atoms": "8 H, bonded to 1 N", "height_over_those_Å": 0.22, "Bader_charge_e": 0.38, "Löwdin_charge_e": 0.31, "H–N": {"length_Å": 1.019, "ICOHP_eV": -9.07, "ICOBI": 0.87}}], "lowest_and_highest_added_atom_over_the_starting_top_Å": [-2.76, 2.83], "mean_distance_to_the_nearest_like_added_atom_Å": {"H": 2.8, "F": 3.21}, "the_surface's_atoms": [{"atoms": "7 Al, bonded to 1 F of the added atoms", "rise_Å": -0.01, "Bader_charge_e": [2.5, 2.53], "change_of_Löwdin_charge_e": 0.12, "back_bonds_an_atom": {"before": 3.0, "kept": 3.0}, "kept_back_bonds": {"to": "N", "length_Å": [1.894, 1.883], "ICOHP_eV": [-5.61, -5.68], "ICOBI": [0.607, 0.607]}}, {"atoms": "1 lifted Al, bonded to 1 F of the added atoms", "rise_Å": 3.09, "Bader_charge_e": [2.5, 2.56], "change_of_Löwdin_charge_e": 0.07, "back_bonds_an_atom": {"before": 3.0, "kept": 0.0, "broken": 3.0}}, {"atoms": "3 N, bonded to 1 H of the added atoms", "rise_Å": 0.43, "Bader_charge_e": [-2.17, -1.76], "change_of_Löwdin_charge_e": 0.09, "back_bonds_an_atom": {"before": 2.7, "kept": 2.0, "broken": 0.7}, "kept_back_bonds": {"to": "Al", "length_Å": [1.896, 1.894], "ICOHP_eV": [-5.62, -5.58], "ICOBI": [0.606, 0.585]}}, {"atoms": "5 lifted N, bonded to 1 H of the added atoms", "rise_Å": 2.52, "Bader_charge_e": [-1.52, -1.13], "change_of_Löwdin_charge_e": 0.1}], "broken_back_bonds_in_the_cell": 3, "held_by_hydrogen_bonds_alone": {"NH₃": 6}}, "levels_eV": {"about": "The edges are the highest filled and lowest empty levels on the mesh, from the vacuum over the top face. The whole slab's are often states of its untreated back, so the upper half's take only levels with a third or more of their weight above about the starting slab's middle, and can jump by 1 eV or more as a level crosses that share. They are a thin slab's, which may be surface states, and aren't the bulk's ionisation energy or electron affinity.", "edges": {"r²SCAN+rVV10": {"before": {"whole_slab": [-5.17, -2.33], "upper_half": [-5.17, -0.79]}, "after": {"whole_slab": [-5.66, -3.02], "upper_half": [-5.66, -1.25]}}, "HSE06": {"before": {"whole_slab": [-5.81, -2.39], "upper_half": [-5.81, -0.76]}, "after": {"whole_slab": [-6.27, -3.15], "upper_half": [-6.27, -1.16]}}}, "rise_of_the_vacuum_level_over_the_held_atoms'_potential": {"r²SCAN+rVV10": 0.69, "RPBE": 0.66, "rev-vdW-DF2": 0.66, "HSE06": 0.76}}, "other_structures": {"others_that_r²SCAN+rVV10_relaxed_to_within_0.01_to_0.2_eV_a_cell": 1, "some_with_other_sites_or_bonds (which needn't be the next lowest)": [{"r²SCAN+rVV10_energy_above_this_one_eV_a_cell": 0.34, "added_atoms": "8 F bonded to 1 Al; 8 H bonded to 1 N. Broken bonds of the surface's own: 0."}, {"r²SCAN+rVV10_energy_above_this_one_eV_a_cell": 0.82, "added_atoms": "8 H bonded to 1 N; 7 F bonded to 1 Al; 1 F held by hydrogen bonds alone. Broken bonds of the surface's own: 0."}, {"r²SCAN+rVV10_energy_above_this_one_eV_a_cell": 1.36, "added_atoms": "8 H bonded to 1 N; 5 F bonded to 1 Al; 2 F bonded to 1 Al, with at least one of those over 0.6 Å above it; 1 F bonded to 2 Al, with at least one of those over 0.6 Å above it. Broken bonds of the surface's own: 9."}]}, "structure": {"about": "Relaxed in r²SCAN+rVV10, in Cartesian Å, and without its 57 deepest atoms.", "cell": [[10.752, 0.0, 0.0], [-5.376, 9.311, 0.0], [0.0, 0.0, 31.0]], "added": ["H 3.72 4.92 16.34", "H 8.74 0.21 15.85", "H -0.51 6.14 15.64", "H -2.71 4.97 15.57", "H -1.94 8.01 15.45", "F 0.10 0.18 14.96", "H 5.44 1.70 13.74", "F 4.46 4.62 12.76", "F 7.08 2.99 12.75", "F -0.87 7.74 12.74", "F 7.05 6.26 12.74", "F -0.88 4.58 12.74", "F 1.89 6.18 12.73", "F 1.95 9.19 12.73", "H 3.86 2.27 10.76", "H 5.42 1.36 10.75"], "others": ["H 0.02 2.53 16.32", "H 2.16 1.10 16.22", "H 7.08 3.73 15.99", "H 2.58 2.62 15.67", "H 0.90 6.93 15.66", "N 7.80 0.54 15.64", "N 3.18 4.54 15.57", "H 7.89 1.55 15.57", "H -3.50 7.54 15.53", "H 2.33 5.11 15.50", "H 0.38 3.84 15.42", "N 2.37 1.65 15.39", "N 7.85 3.98 15.38", "N -0.07 2.92 15.38", "N -2.55 7.21 15.35", "N 0.44 6.10 15.30", "H -1.07 3.14 15.29", "H 5.53 0.82 15.09", "H 3.27 1.31 15.00", "H 3.71 4.69 14.72", "H 7.60 0.23 14.69", "H 7.50 3.95 14.43", "H -2.51 6.95 14.37", "H 0.38 6.24 14.29", "N 4.96 0.96 14.25", "Al 0.81 1.55 14.06", "H 5.09 0.11 13.71", "H 4.73 8.35 13.60", "H -3.69 8.60 13.38", "H 9.19 1.08 13.35", "H 2.65 3.16 13.32", "H 1.25 3.94 13.28", "H 3.48 7.31 13.26", "H 5.03 6.78 13.25", "H 2.82 0.36 13.15", "H -1.19 2.61 13.12", "N 4.44 7.57 12.99", "N 1.69 3.06 12.99", "N 1.84 0.20 12.94", "N -0.84 1.67 12.93", "Al 1.72 3.10 11.09", "Al 4.49 4.66 11.07", "Al 7.17 3.11 11.07", "Al -3.58 6.22 11.05", "Al -0.92 7.80 11.05", "Al -0.92 4.67 11.05", "Al 1.83 9.25 11.05", "Al -0.89 1.55 11.04", "Al 1.84 0.03 11.04", "Al 1.78 6.20 11.04", "Al 4.49 7.75 11.02", "N 6.26 7.77 10.47", "N 6.27 4.65 10.47", "N -1.80 6.20 10.46", "N 3.59 6.20 10.46", "N 3.61 9.29 10.46", "N 0.87 4.66 10.45", "N 8.95 3.10 10.45", "N 0.90 7.74 10.45", "N 3.50 3.18 10.45", "N 0.88 1.56 10.43", "N -1.82 9.26 10.43", "N 6.38 1.51 10.43", "Al 3.59 0.00 8.62", "Al -4.47 7.77 8.58", "Al 6.27 4.66 8.58", "Al -1.79 6.22 8.58", "Al 0.89 7.76 8.57", "Al 8.96 3.11 8.57", "Al 0.89 4.65 8.57", "Al 3.59 6.21 8.56", "Al 0.90 1.55 8.56", "Al 3.59 9.31 8.56", "Al 3.57 3.10 8.55", "Al 6.27 1.54 8.54", "N 7.16 6.21 7.96", "N 4.49 7.76 7.96", "N 4.48 4.65 7.96", "N 4.48 1.56 7.96", "N 1.79 6.21 7.96", "N -0.90 4.66 7.95", "N 7.16 3.10 7.95", "N 9.85 1.55 7.95", "N 1.80 9.30 7.95", "N 1.79 3.11 7.95", "N 1.79 0.01 7.94", "N -0.89 7.76 7.94"]}, "run_times": ["r²SCAN+rVV10 relaxation of the starting surface in our DFT code, with other functionals' single points (144 atoms): 1,039 s on 16 vCPUs (Intel Xeon).", "r²SCAN+rVV10 relaxations of a gas in our DFT code, with other functionals' single points, 3 runs (2 to 4 atoms): 56 to 1,851 s each on 8 vCPUs (AMD EPYC).", "r²SCAN+rVV10 relaxations with the treatment undone, in our DFT code (144 atoms): 118 s on 16 vCPUs (AMD EPYC 9755).", "HSE06 single points in our DFT code, from r²SCAN+rVV10's states (144 atoms): 499 s on 32 vCPUs (Intel Xeon).", "basin hopping on the learned potentials PET-MAD-XS and PET-MAD-S (1.6), 5 runs (160 atoms): 6,260 to 11,195 s each on 16 vCPUs (AMD EPYC, Intel Xeon).", "r²SCAN+rVV10 relaxations of a coverage's candidates in our DFT code, with other functionals' single points, 4 runs (160 atoms): 686 to 1,911 s each on 16 vCPUs (AMD EPYC, AMD EPYC 9755, Intel Xeon 6975P-C).", "relaxations with a learned potential, and not DFT, 5 runs (160 atoms): 2 to 3 s each on one shared H100.", "r²SCAN+rVV10 relaxations of the surfaces that products leave behind, in our DFT code, with other functionals' single points (156 atoms): 2,621 s on 16 vCPUs (AMD EPYC 9755).", "HSE06 single points in our DFT code, from r²SCAN+rVV10's states (160 atoms): 79 s on one H100."]}